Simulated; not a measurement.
{"formula": "TiCrP", "space_group": "P-62m", "property": "magnetic ordering temperature, exchange couplings and magnons", "method": {"name": "r²SCAN linear response, with a classical Monte Carlo", "program": "The DFT code and UppASD 6.0.2"}, "notes": ["The spins are turned slightly, with all the electrons free to relax, and the energy is mapped on E = −Σ J e·e over pairs of unit vectors, so a positive J favours parallel spins.", "The Curie–Weiss temperature is much rougher than an ordering temperature, and can have the wrong sign where couplings compete.", "A coupling's neighbours are the number of such pairs that an atom of its first site has, on average."], "caution": "Some of these results are doubtful; see the notes after them.", "values": {"curie_temperature_K": 62, "mean_field_temperature_K": 67, "curie_weiss_temperature_K": 67, "model_keeps_the_order": true, "magnon_bandwidth_meV": 164, "spin_wave_stiffness_meV_Å2": 755, "exchange_stiffness_pJ_per_m": 2.3, "mean_spins_with_what_they_induce_μB": {"Cr": 0.29}, "chief_couplings": [{"pair": "Cr–Cr", "distance_Å": 2.8, "neighbours": 2, "J_meV": 0.79}, {"pair": "Cr–Cr", "distance_Å": 3.23, "neighbours": 2, "J_meV": 1.35}, {"pair": "Cr–Cr", "distance_Å": 4.19, "neighbours": 4, "J_meV": 0.5}, {"pair": "Cr–Cr", "distance_Å": 5.3, "neighbours": 8, "J_meV": 0.21}, {"pair": "Cr–Cr", "distance_Å": 6.97, "neighbours": 4, "J_meV": 0.67}, {"pair": "Cr–Cr", "distance_Å": 7.15, "neighbours": 8, "J_meV": 0.35}, {"pair": "Cr–Cr", "distance_Å": 7.15, "neighbours": 4, "J_meV": -0.33}, {"pair": "Cr–Cr", "distance_Å": 9.09, "neighbours": 4, "J_meV": 0.41}, {"pair": "Cr–Cr", "distance_Å": 9.09, "neighbours": 8, "J_meV": -0.03}]}, "structure": {"cell": {"a": 6.378, "c": 3.235}, "sites": [["Ti", "3f", 0.4048, 0, 0], ["Cr", "3g", 0.7466, 0, 0.5], ["P", "1a", 0, 0, 0], ["P", "2d", "1/3", "2/3", 0.5]], "relaxed_in": "r²SCAN", "starting_structure": "a measured one from the Crystallography Open Database"}, "ground_state": {"method": "r²SCAN", "program": "dft", "energy_above_hull_meV_per_atom": null, "magnetic_order": "ferromagnetic"}, "notes_on_the_results": {"notes": ["In this calculation it is a metal. The moment on Ti (0.19 μB) counts as induced, and not as a spin. Induced moments are by Hirshfeld's partitioning.", "All of one atom's couplings add up to: Cr +17.4 meV. The model fades them out between 12 and 24 Å, and each sum is of the faded ones, though the chief couplings are given whole. Couplings that aren't listed change these sums markedly.", "In the model this order is stable against every small turn, so no spiral, canting or other order lies lower.", "Moments this small change their size as they turn, which the model leaves out, so the temperatures may be wrong by a factor of two or more.", "The magnons are from linear spin-wave theory without anisotropy. The higher magnons would be broadened by the electrons' spin flips. The model holds these small moments at a fixed size, so its magnons may be far off.", "The response is on a k-mesh of 960 points, with a smearing of 0.1 eV.", "A metal's distant couplings converge slowly. In our test on 142 metals of up to 16 atoms, by the force theorem, a k-mesh 1.5 times as fine, with the couplings faded out by 36 Å, changed the mean-field temperature by a median 1%. It changed those stiffnesses and magnon speeds that we would give as values by a median 3%, and one in ten by over 14%, and it reversed the order's stability against small turns in 9 of the metals.", "The remaining notes are on the crystal's structure and ground state.", "Learned potentials relaxed some other structures of this formula and put them higher, and DFT didn't calculate them, so one may still be lower.", "DFT often gives a metal weak moments that the real one lacks, so this one's may not be real."]}, "run_times": {"this_property": ["r²SCAN single point (9 atoms, 225 k-points, spin-polarised, light settings): 9 s on 4 vCPUs (AMD EPYC).", "r²SCAN single point with exchange couplings (9 atoms, 960 k-points, spin-polarised): 18 min on 8 vCPUs (Intel Xeon).", "UppASD, classical Heisenberg Monte Carlo temperature scan with the model's ground state and spin waves (3 spins and 2,310 couplings per cell, supercells of some thousands of spins): 4.2 min on 4 vCPUs (AMD EPYC).", "Together these used 2.7 vCPU-hours."]}}